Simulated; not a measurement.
{"formula": "Rb3Pb2NpTe6", "space_group": "C2/m", "property": "orbital make-up of the electronic states", "method": {"name": "r²SCAN+rVV10, with Löwdin's projections of the states", "program": "our DFT code", "known_error": "In our tests on 61 crystals, our DFT code and VASP agreed within 0.05 eV on a centre and 1 point on a share nine times in ten, but another choice of orbitals often changes a share by 10 to 60% of itself, and typically moves a centre by 0.1 eV, or by 0.3 for an early metal's d and 0.7 for a metal's p."}, "notes": ["Our DFT code projects the states on free atoms' orbitals, made orthogonal by Löwdin's method, and our own script averages over energy, so counts and shares are approximate.", "A shell's centre is the mean energy of the middle 80% of its filled states, over all its element's atoms, and its marks are the means around their 10% and 90% points. Its count includes its share of the bonds, so a formally empty shell has one too.", "In reality the 5f states of Np are much changed by spin–orbit coupling and by correlation, which are left out, so their figures are only a rough guide.", "Densities of states are of both spins, and are converged to about 5%, except beside narrow peaks and in dips. Those at the Fermi level are averaged over about 0.1 eV, so beside a steep edge they take in its tail.", "The empty d shell of Rb isn't projected on, though those of Ca, Sr and Ba are. So the other atoms' figures take in part of that weight, and can read up to about a fifth higher than they would beside one of those three.", "The rest of the states lies in shells that aren't named, such as most elements' outer s, or in no orbital, as between the atoms. Most metals' empty p shells aren't projected on, so their neighbours' counts and shares take in part of that weight.", "The d shell of Np is wide enough to take in part of the neighbours' states, so its weight in the filled states and at the Fermi level can be too high.", "These states are calculated without spin–orbit coupling, which would split Pb 6p, Rb 4p and Te 5p.", "The remaining notes are on the crystal's structure and ground state.", "A partly filled 5f shell has several states in r²SCAN, and a calculation can end in one that is up to 0.1 eV per atom above the lowest, with another gap and another ranking of the magnetic orders. In our tests, r²SCAN's volumes for metals with moments on uranium, plutonium or americium ran from 6% too small to 15% too large.", "The ground state's moments on neptunium are the spins alone, without the orbital moments that spin–orbit coupling brings. The real moments on neptunium, and their order, may be quite different, and in many such metals they vanish.", "r²SCAN+rVV10 can give a metal moments that are too large, or that the real one lacks, and can choose the wrong order."], "caution": "The crystal's structure or ground state is in some doubt; see the notes after the results.", "values": {"filled_shells": {"Rb 4p": {"electrons_per_atom": 6.0, "centre_eV": -11.05, "lower_mark_eV": -11.2, "upper_mark_eV": -10.6}, "Pb 6s": {"electrons_per_atom": 1.9, "centre_eV": -7.16, "lower_mark_eV": -9.9, "upper_mark_eV": -2.1}, "Pb 6p": {"electrons_per_atom": 1.8, "centre_eV": null, "lower_mark_eV": null, "upper_mark_eV": -1.2}, "Np 6d": {"electrons_per_atom": 2.3, "centre_eV": null, "lower_mark_eV": null, "upper_mark_eV": -0.7}, "Np 5f": {"electrons_per_atom": 4.0, "centre_eV": -0.86, "lower_mark_eV": -1.4, "upper_mark_eV": -0.4}, "Te 5s": {"electrons_per_atom": 1.8, "centre_eV": -9.98, "lower_mark_eV": -10.9, "upper_mark_eV": -8.5}, "Te 5p": {"electrons_per_atom": 4.6, "centre_eV": -1.37, "lower_mark_eV": -2.9, "upper_mark_eV": -0.4}}, "states_at_the_fermi_level_per_eV_per_atom": 0.4, "mean_states_per_eV_per_atom_in_ranges_from_the_fermi_level": {"−1.5 to 0 eV": 1.2, "−0.3 to 0 eV": 0.6, "0 to 0.3 eV": 0.26, "0 to 1.5 eV": 0.28}, "shares_at_the_fermi_level_percent": {"Te 5p": 73, "Pb 6s": 12, "Np 5f": 9, "Np 6d": 2, "Pb 6p": 1, "the rest": 2}, "states_at_the_fermi_level_per_eV_per_atom_of_its_element": {"Pb 6s": 0.28, "Pb 6p": 0.023, "Np 6d": 0.11, "Np 5f": 0.45, "Te 5s": 0.001, "Te 5p": 0.59}}, "structure": {"cell": {"a": 7.976, "b": 13.807, "c": 8.823, "beta": 107.47}, "sites": [["Rb", "2a", 0, 0, 0], ["Rb", "4g", 0, 0.326, 0], ["Pb", "4h", 0, 0.1653, 0.5], ["Np", "2d", 0, 0.5, 0.5], ["Te", "4i", 0.253, 0, 0.7067], ["Te", "8j", 0.226, 0.3413, 0.7033]], "relaxed_in": "r²SCAN+rVV10", "starting_structure": "a calculated one from the Alexandria database"}, "ground_state": {"method": "r²SCAN+rVV10", "program": "our DFT code", "energy_above_hull_meV_per_atom": 41, "magnetic_order": "antiferromagnetic", "kind_of_order_is_decided_in_this_method": false}, "notes_on_the_results": {"notes": ["Part of Pb 6p lies far down, among the s bands, which pull its lower mark down to −9.7 eV, and can pull its centre too, which comes out at −2.95 eV, so neither is given as a value.", "Part of Np 6d lies far down, among the s bands, which pull its lower mark down to −10.0 eV, and can pull its centre too, which comes out at −2.73 eV, so neither is given as a value.", "Energies are from the Fermi level, and states are counted down to −12 eV, or −17 for Rb 4p, Pb 6s, Pb 6p, Np 6d, Te 5s and Te 5p. A shell may have gaps between its marks, so its centre is a mean and needn't be a level. Weight in a distant band can pull a mark far out, and the centre too.", "Within 1.5 eV of the Fermi level the density of states, per eV and atom and averaged over about 0.1 eV, is highest (1.90) at −0.65 eV. It stays above half of that from −1.28 to −0.33 eV. Unaveraged, it is under 0.002, as in a gap or a very light band, from about +0.37 to +1.02 eV.", "The remaining notes are on the crystal's structure and ground state.", "The magnetic order is undecided, since the orders that were compared may have ended in different structures or states.", "The ground state's Fermi level lies about 0.4 eV below a gap of about 0.7 eV, with 2 holes between them for every 24 atoms. DFT can miss strong correlation in the 5f bands of neptunium, so the real states at the Fermi level may be quite different."]}, "run_times": {"this_property": ["Our DFT code, r²SCAN+rVV10 single point with density of states (24 atoms, 75 k-points, 400-point k-mesh for the density of states, spin-polarised): 3.6 min on 16 vCPUs (AMD EPYC)."]}}